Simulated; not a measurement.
{"fragment": "IrF6", "formula": "IrF6", "covered_by": "F*, 10 in the cell, or 9.7 a nm²", "face": "Ir(111)", "about": "Part of a network of reactions for the thermal atomic layer deposition of Ir on itself. The slab was cut from the crystal at rev-vdW-DF2's lattice (a = 3.859 Å), and is 11.1 Å thick, with its lowest 67% of atoms held. In rev-vdW-DF2's tests of this slab with Cl, CO and an adatom, a finer k-mesh than the energies' moved an energy of adsorption by up to 0.02 eV (1.0%), a wider cell (where the site was the same) by 0.05 eV (2.3%), and more held layers by 0.06 eV (2.9%), where the percentages are of those energies' mean size.", "method": "Plane-wave PAW DFT in our DFT code. rev-vdW-DF2 made the structures and vibrations, from starts that learned potentials proposed, and r²SCAN+rVV10, optB88-vdW and RPBE are single points on those structures. optB88-vdW is close kin to rev-vdW-DF2, so their agreement shows little. RPBE has no dispersion, so it binds large fragments too weakly, to the slab and to each other. A star marks what is adsorbed. Energies are electronic, with no zero-point energy unless they say so. PET-MAD ran with D3 dispersion. The slab is Ir96, with its lowest 64 atoms held, in a cell of 1.03 nm² by 27.5 Å, with a dipole correction. Its k-mesh is 2×2 shifted for structures and 3×3 shifted for energies, which are extrapolated from a Gaussian smearing of 0.2 eV. Each energy had a search for lower electronic states. rev-vdW-DF2's also tested for a magnet, and the other methods have spin only where it found one. In a bond or a structure the slab's atoms are marked (s) and the layer's (l), and z is from the slab's highest atom under the layer alone. Atoms count as bonded within 1.22 times the sum of their covalent radii plus 0.1 Å, and hollows of different stacking aren't told apart. Wavenumbers are with the slab held still, so by the reduced mass the stretch of a bond to one of its atoms is too low, by up to about half where that atom is much the lighter. The layer is held still too, so the stretch of a heavy atom's bond to one of its light atoms can be several times too low. The layer's copies are spectators, and whatever the equation names is added to them. Every structure has that same count, which stay whole on the slab but are arranged anew, and its energy is taken against the layer alone, as its own search arranged it, which needn't be the lowest way. What is added can squeeze the spectators into the rest of a small cell, which can cost more than on a wide face at this coverage. Only a metal atom that is added, bare or in a complex, may bond to spectators, and not if one of its ligands is their like. Any other bond to one counts as another species, and so as another step. Whether such a layer would form, or last at a process's temperature, isn't tested here.", "the_layer_alone_in_rev-vdW-DF2": {"copies_by_their_bonds": {"F to 1 Ir": 10}}, "known_errors": ["Against 9 binding energies of H, O and small molecules on Ru, Rh and Ir, derived from measurements, the mean absolute error was 0.33 eV (29% of the mean size) in rev-vdW-DF2, 0.49 (43%) in r²SCAN+rVV10, 0.33 (29%) in optB88-vdW and 0.29 (25%) in RPBE. In rev-vdW-DF2, all of them were too strong. RPBE's error is mostly that of NH₃ and two alkanes, which it binds too weakly or not at all. In rev-vdW-DF2, 7 differences between them of over 0.2 eV (0.61 on average) were 25% off, and 100% had the right sign. So rev-vdW-DF2 missed our pass mark (0.2 eV and 25%, with differences under 50% off and 85% right in sign). Trends between faces are barely tested. No measured case had a halogen, a precursor or a large ligand, or was on Mo or a compound.", "In all 26 whole reactions that were checked against tabulated enthalpies (of metal halides, carbonyls and RuO₄), all four methods put the way from the gaseous precursor to the film too far uphill, by a mean 1.6 to 1.9 eV a molecule (47% to 57% of the mean size). Their spread doesn't show this error, and how it's shared among the steps is unknown.", "That check is of clean faces. Among spectators only two values were checked, water's binding among O on Ru and CO's barrier to burning among O on Rh (with 0.44 of a layer, against the measured 0.5), and the mean absolute error was 0.18 eV (20% of the mean size) in rev-vdW-DF2, 0.33 (37%) in r²SCAN+rVV10, 0.18 (21%) in optB88-vdW and 0.27 (30%) in RPBE. These are too few for a pass.", "A lower arrangement may exist. A fragment that is no step's reactant has seldom had such a start.", "Of 161 random states and tops on covered faces, a search twice as long from another seed found one lower by over 0.1 eV for 29 (18%), by 1.12 eV at most, and only a higher one for 25. It found one for 1 of the 2 that had none.", "In 14 random cases with no spin in the narrower cells, VASP's r²SCAN+rVV10 gave the saddles' heights over their two ends within 0.008 eV of this program's on average (1.0% of their mean size), and 0.04 eV at worst."], "search": "The learned potential PET-MAD relaxed 56 starts, and then 48 changes to the lowest. The starts brought the free molecule down onto the layer or into a hole in it, or took its poses from the clean face, so a lower form may lie behind a barrier. One more had DFT's state on the clean face, held while the spectators settled. Another learned potential relaxed the lowest again. DFT relaxed 6 of the proposed structures.", "reaction": "IrF6(g) → IrF6*", "its_energy_eV": {"covered": {"rev-vdW-DF2": -2.22, "r²SCAN+rVV10": -2.89, "optB88-vdW": -2.42, "RPBE": -0.61, "range": "2.28 eV, 112% of their mean size (0.67 eV without RPBE)", "signs": "agree"}, "clean": {"rev-vdW-DF2": -2.34, "r²SCAN+rVV10": -2.91, "optB88-vdW": -2.52, "RPBE": -1.21}}, "rise_from_the_clean_face_eV": {"rev-vdW-DF2": 0.12, "r²SCAN+rVV10": 0.02, "optB88-vdW": 0.11, "RPBE": 0.6, "range": "0.58 eV, 273% of their mean size (0.10 eV without RPBE)", "signs": "too near zero to tell"}, "entrance": "PET-MAD pressed the molecule through the layer onto the slab and lifted it off in several ways, and DFT relaxed only the highest point of the lowest one or two, with the height of its centre held and springs that keep its bonds from stretching far, which can raise it. A point whose layer then moved by over 0.8 Å is passed over, so the easiest way in may be lower. It lay 3.5 Å from the slab, and at -0.42 eV against the free molecule in rev-vdW-DF2. So no clear barrier over the gas was seen, but the potential may hide one further in.", "in_rev-vdW-DF2": {"bonded": "F to 1 Ir (×3)", "bonded_on_the_clean_face": "F to 1 Ir (×3)", "bonds_to_the_slab_Å": {"F3–Ir(s)": [2.09], "F5–Ir(s)": [2.09], "F7–Ir(s)": [2.12]}, "own_bonds_Å": {"Ir1–F2": 1.86, "Ir1–F3": 2.0, "Ir1–F4": 1.86, "Ir1–F5": 2.0, "Ir1–F6": 1.86, "Ir1–F7": 2.0}, "bader_charge_e": -0.68, "bader_charges_e": {"Ir1": 2.24, "F2": -0.43, "F3": -0.54, "F4": -0.43, "F5": -0.54, "F6": -0.43, "F7": -0.56}, "work_function_eV": {"the_layer_alone": 8.0, "with_it": 8.29}, "moment_of_the_cell_μB": 1.55, "wavenumbers_cm-1": "48 52 96 97 137 140 189 190 216 233 234 243 325 341 342 434 449 456 633 634 669", "to_the_nearest_spectators_Å": ["F7–F(l) 2.70", "F7–F(l) 2.70", "F3–F(l) 2.73"], "structure_Å": "Ir1 0.00 0.00 3.26; F2 1.34 -0.77 4.30; F3 0.00 -1.59 2.05; F4 0.00 1.53 4.32; F5 1.38 0.79 2.05; F6 -1.33 -0.77 4.32; F7 -1.40 0.81 2.09; Ir(s) 0.01 -1.57 -0.03; Ir(s) 1.36 0.78 -0.03; Ir(s) -1.38 0.80 -0.04; F(l) -2.72 -1.54 1.88; F(l) -0.03 3.13 1.88; F(l) -1.32 -3.97 1.87"}, "run_times": ["a search for a fragment's layers with the learned potential PET-MAD (118 atoms): 2,085 s on 16 vCPUs (AMD EPYC).", "anneals by molecular dynamics, and relaxations with a learned potential, and not DFT (106 atoms): 127 s on one shared H100.", "relaxations with a learned potential, and not DFT, 2 runs (106 to 113 atoms): 1 to 2 s each on one shared H100.", "rev-vdW-DF2 relaxation of a slab in our DFT code, 10 runs (106 to 113 atoms): 62 to 700 s each on 16 vCPUs (AMD EPYC, Intel Xeon).", "rev-vdW-DF2 single point on a slab in our DFT code, with a search for lower electronic states, 4 runs (106 atoms): 51 to 672 s each on 16 vCPUs (AMD EPYC, Intel Xeon).", "a search for a fragment's poses with the learned potential PET-MAD (103 atoms): 430 s on 16 vCPUs (AMD EPYC).", "a search for a fragment's poses among spectators with the learned potential PET-MAD (113 atoms): 848 s on 16 vCPUs (Intel Xeon).", "a search for spectators' places around a held fragment with the learned potential PET-MAD (113 atoms): 85 s on 16 vCPUs (AMD EPYC).", "r²SCAN+rVV10 single point on a slab in our DFT code, with a search for lower electronic states, 2 runs (106 atoms): 230 to 288 s each on 16 vCPUs (AMD EPYC).", "optB88-vdW single point on a slab in our DFT code, with a search for lower electronic states, 2 runs (106 atoms): 83 to 214 s each on 16 vCPUs (AMD EPYC, Intel Xeon).", "RPBE single point on a slab in our DFT code, with a search for lower electronic states, 2 runs (106 atoms): 55 to 82 s each on 16 vCPUs (AMD EPYC, Intel Xeon).", "rev-vdW-DF2 single point on a slab in our DFT code, with a search for lower electronic states, 2 runs (113 atoms): 499 to 572 s each on 32 vCPUs (AMD EPYC, Intel Xeon).", "rev-vdW-DF2 force constants of an adsorbate by finite differences in our DFT code, 2 runs (113 atoms): 874 to 1,446 s each on 16 vCPUs (AMD EPYC).", "r²SCAN+rVV10 single point on a slab in our DFT code, with a search for lower electronic states, 2 runs (113 atoms): 681 to 1,062 s each on 32 vCPUs (AMD EPYC).", "optB88-vdW single point on a slab in our DFT code, with a search for lower electronic states, 2 runs (113 atoms): 274 to 277 s each on 32 vCPUs (AMD EPYC).", "RPBE single point on a slab in our DFT code, with a search for lower electronic states, 2 runs (113 atoms): 220 to 380 s each on 32 vCPUs (AMD EPYC, Intel Xeon).", "rev-vdW-DF2 relaxation with a molecule's height held in our DFT code, with the learned potential PET-MAD choosing the steps, 2 runs (113 atoms): 298 to 1,161 s each on 16 vCPUs (AMD EPYC, Intel Xeon)."]}